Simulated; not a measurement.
{"formula": "SnNb2O6", "space_group": "C2/c", "property": "an insulator's quasiparticle gap, as photoemission measures it", "method": {"name": "G₀W₀, starting from the crystal as relaxed in r²SCAN", "program": "dft", "settings": {"start": "HSE06"}, "as_run": ["G₀W₀ from HSE06, by the DFT code, on the structure that r²SCAN relaxed in the DFT code, with the screening's full dependence on frequency and without spin–orbit coupling or phonons."], "by_quantity": ["band gap, least direct gap: G₀W₀ from HSE06"], "in_general": "One step of many-body perturbation theory corrects a starting functional's band edges for screened exchange and correlation. Excitons, phonons and spin–orbit coupling, which usually lower absorption edges, are left out. Started from r²SCAN it averaged 0.1 eV above 24 simple solids' measured gaps, and started from HSE06 0.3, scattering by 0.2. From r²SCAN, shallow filled d levels left gaps too narrow, by 1.4 eV in CuCl and 0.5 in ZnO, probably partly because our basis is incomplete. The DFT code calculates the quasiparticle levels. Our own scripts extrapolate them in plane waves and k-points, interpolate the corrections onto the crystal's denser bands, and for heavy atoms may estimate spin–orbit coupling from its effect in r²SCAN."}, "notes": ["G₀W₀ from HSE06, by the DFT code, on the structure that r²SCAN relaxed in the DFT code, with the screening's full dependence on frequency and without spin–orbit coupling or phonons."], "caution": "Some of these results are doubtful; see the notes after them.", "structure": {"cell": {"a": 17.168, "b": 4.892, "c": 5.586, "beta": 91.4}, "sites": [["Sn", "4e", 0, 0.2273, 0.25], ["Nb", "8f", 0.1699, 0.2407, 0.6749], ["O", "8f", 0.0729, 0.0804, 0.5931], ["O", "8f", 0.1435, 0.4605, 0.9267], ["O", "8f", 0.2192, 0.0607, 0.3508]], "relaxed_in": "r²SCAN", "starting_structure": "a measured one from the Crystallography Open Database"}, "values": {"band_gap_by_G₀W₀_from_HSE06_in_eV": 3.3, "least_direct_gap_by_G₀W₀_from_HSE06_in_eV": 3.44, "excess_of_the_least_direct_gap_over_the_band_gap_by_G₀W₀_from_HSE06_in_eV": 0.14}, "notes_on_the_results": {"notes": ["Band gap by G₀W₀: 3.30 eV, indirect, from the zone-boundary point k = (1, 0, 0) to a point near k = (0.98, 0.27, −0.14). The least direct gap is 3.44 eV, at a point near k = (1, 0.19, −0.08). Here k is in the reciprocal axes of the conventional cell.", "In HSE06, G₀W₀'s two edge states lie 2.51 eV apart. With bare exact exchange in place of HSE06's exchange and correlation they would lie 9.4 eV apart, so screening takes back 6.1 eV. The quasiparticles' weights Z are 0.80 at the top and 0.80 at the bottom.", "Convergence: 25 k-points, with the screening and the empty bands cut off at 100 eV, give an unconverged 3.31 eV. Extrapolating the mesh, from 15 and 25 points, changes that by +0.01 eV. Extrapolating the basis, by runs with harder PAW files and cutoffs of up to 260 eV on a coarser mesh, from r²SCAN, and by a remainder that is fitted to higher cutoffs in small cells, changes it by −0.02 eV. An edge lies between the mesh's points, where the correction is interpolated. The numerical error is about ±0.06 eV, mostly from the basis.", "Spin–orbit coupling changes r²SCAN's gap by under 0.02 eV."], "on_the_method": {"caveats": ["An edge lies between the mesh's points, where the correction is interpolated. The numerical error is about ±0.06 eV, mostly from the basis."], "uncertainty_of_the_calculation": {"band gap": "0.06 eV"}}}, "run_times": {"this_calculation": ["G₀W₀@HSE06 quasiparticle energies with their ground state, 2 runs (18 atoms, 609 bands, 100 eV screening cutoff): 28 s (15 k-points) and 39 s (25 k-points) on 16 vCPUs (Intel Xeon).", "G₀W₀@r²SCAN quasiparticle energies with their ground state, 2 runs (18 atoms, 2×2×2 k-mesh): 25 s (609 bands, 100 eV screening cutoff) and 49 s (657 bands, 105 eV screening cutoff) on 4 vCPUs (AMD EPYC).", "G₀W₀@r²SCAN quasiparticle energies with their ground state (18 atoms, 2×2×2 k-mesh, 1,213 bands, 165 eV screening cutoff): 33 s on 16 vCPUs (AMD EPYC).", "G₀W₀@r²SCAN quasiparticle energies with their ground state (18 atoms, 2×2×2 k-mesh, 2,316 bands, 260 eV screening cutoff): 63 s on 60 vCPUs (AMD EPYC).", "r²SCAN single point with band energies, 2 runs (18 atoms, 36 k-points): 8 s (bands at 11 k-points) and 9 s (bands at 3 k-points) on 4 vCPUs (AMD EPYC).", "r²SCAN+SOC single point with band energies (18 atoms, 36 k-points, with a search for the band edges over many further k-points): 14 s on 16 vCPUs (AMD EPYC).", "Together these used 99 vCPU-minutes."]}}